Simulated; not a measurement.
{"material": "amorphous Al₅₅B₄₅ oxide", "nominal_atomic_percent": {"Al": 22.0, "B": 18.0, "O": 60.0}, "how_its_cells_were_made": "The learned potential PET-MAD-S 1.6 cooled 6 melts of about 100 atoms (starting temperature 3300 to 3600 K) at 92 to 98 K/ps, with its pressure corrected to DFT's, to 45% of their starting temperature, and then to 300 K in a few ps. VASP, in r²SCAN+rVV10 without spin, then relaxed each glass's atoms and volume at 0 K. Springs kept the hot anions from pairing. So fast a quench leaves more disorder than a real glass has, and the composition may really crystallise or unmix.", "cell": "Number 6 of 6. One cell's values scatter about the glass's.", "atoms_in_the_cell": {"Al": 22, "B": 18, "O": 60}, "structure": {"method": "A learned potential's quench, last relaxed in r²SCAN+rVV10 by our DFT code.", "cubic_cell_side_angstrom": 10.225, "positions_angstrom": {"Al": [[1.44, 2.4, 4.21], [8.09, 4.97, 7.61], [2.44, 8.55, 1.35], [5.47, 8.51, 3.61], [5.81, 7.28, 8.97], [6.54, 2.74, 5.53], [5.37, 5.34, 3.76], [0.19, 6.48, 2.09], [2.85, 7.49, 3.84], [8.36, 1.11, 0.7], [6.28, 2.53, 2.46], [8.27, 8.46, 3.89], [2.95, 4.8, 5.92], [6.96, 8.9, 0.75], [4.66, 4.42, 0.46], [0.72, 9.81, 4.49], [9.98, 2.51, 9.02], [8.47, 6.17, 10.05], [0.97, 5.35, 8.8], [3.21, 1.89, 9.37], [3.7, 0.56, 3.28], [7.13, 6.98, 6.01]], "B": [[1.66, 8.76, 7.6], [4.15, 8.83, 7.39], [5.04, 0.27, 5.77], [5.53, 4.86, 6.52], [7.32, 3.58, 10.1], [9.34, 2.47, 2.78], [1.73, 3.18, 7.14], [3.38, 6.72, 9.86], [9.83, 8.76, 0.7], [9.42, 6.57, 5.66], [0.46, 3.97, 1.09], [5.61, 0.24, 9.75], [1.51, 7.17, 5.77], [1.05, 0.48, 0.32], [8.78, 2.16, 6.95], [3.44, 3.98, 3.13], [0.07, 0.22, 7.26], [8.0, 5.99, 2.47]], "O": [[4.67, 9.89, 4.55], [4.68, 6.08, 9.94], [4.71, 1.02, 9.2], [0.96, 4.99, 1.76], [2.04, 3.03, 5.79], [6.81, 8.85, 2.5], [9.37, 1.15, 7.8], [9.5, 5.85, 8.62], [6.65, 0.6, 0.45], [5.28, 1.58, 5.79], [1.7, 8.4, 4.9], [2.31, 0.84, 0.24], [2.42, 3.15, 2.97], [8.92, 6.88, 3.1], [6.71, 8.21, 4.82], [2.0, 0.75, 3.88], [2.71, 6.46, 5.37], [5.8, 5.8, 5.51], [10.02, 2.93, 1.68], [0.5, 3.91, 9.91], [2.87, 9.37, 7.5], [6.76, 5.87, 2.85], [9.93, 2.46, 3.97], [3.32, 8.01, 0.03], [9.16, 3.37, 7.55], [8.87, 7.83, 5.65], [8.09, 1.88, 2.37], [6.97, 6.62, 7.73], [7.16, 7.28, 0.04], [3.5, 9.17, 2.58], [6.35, 3.51, 3.94], [9.87, 7.41, 0.61], [5.74, 9.07, 9.64], [1.7, 7.36, 2.46], [8.47, 5.61, 5.95], [1.37, 7.5, 7.17], [4.52, 7.03, 3.51], [8.0, 1.9, 5.94], [9.57, 9.52, 3.49], [0.85, 9.41, 0.88], [10.16, 1.17, 10.22], [4.47, 7.61, 7.84], [6.6, 4.01, 6.84], [4.33, 4.54, 2.21], [6.3, 3.5, 0.82], [3.83, 4.44, 4.37], [0.38, 0.38, 5.98], [8.23, 2.57, 9.89], [8.7, 9.5, 0.64], [4.86, 1.57, 2.54], [5.1, 9.66, 6.84], [3.57, 3.45, 9.88], [1.65, 2.25, 8.13], [0.46, 6.27, 5.35], [1.65, 4.54, 7.36], [7.41, 4.71, 9.35], [8.64, 5.36, 1.41], [0.61, 9.54, 8.12], [4.31, 4.59, 6.98], [2.27, 6.05, 9.6]]}}, "density": {"method": "The volume that VASP's r²SCAN+rVV10 gave after the learned potential's quench.", "known_error": "It was 4% from the measured density (root mean square) in 45 oxide glasses and dense films.", "g_per_cm3": 2.72}, "thermal_conductivity": {"method": "Calculated by the harmonic theory of Allen and Feldman, in r²SCAN+rVV10 without spin, by our plane-wave PAW DFT code. That relaxed the cell's atoms again at its volume, to 0.003 eV/Å, and found its force constants by perturbation theory, at 500 eV and Γ. They were interpolated to 4×4×4 wavevectors, with the long-ranged forces of the Born charges. A mode's diffusivity sums its couplings to the others by the heat flux, and we gave that sum's delta function a Gaussian's standard deviation of 1.7 meV, which is four spacings of the lower half of the modes. The modes have Bose–Einstein statistics, and the structure is frozen at every temperature. Anharmonicity, the long free paths of sound waves, any electrons' heat and a film's interfaces are left out.", "known_error": "It usually reads low, and it failed its check on films. For about 55 bulk oxide glasses at room temperature, it gave a median 0.8 of the measured value, and 0.65 to 1.1 for eight in ten. About a quarter of those were measured as diffusivities, which we multiplied by our own heat capacities. For 19 oxide and nitride films the median was 0.8 too, but that range was 0.5 to 1.6, and it predicted the changes between one laboratory's films no better than assuming none. In–Zn and In–Ga–Zn oxides read 0.45 to 0.75, and no oxide of Hf or Zr could be checked. Other temperatures are nearly unchecked, and the cold values can be much lower still, as Si₃N₄'s was at 100 K.", "at_300_k_w_per_m_k": 1.03, "along_x_y_and_z_at_300_k_w_per_m_k": [1.18, 1.01, 0.912], "by_temperature_w_per_m_k": {"100 K": 0.454, "150 K": 0.673, "200 K": 0.833, "250 K": 0.948, "300 K": 1.03, "400 K": 1.15, "500 K": 1.21, "600 K": 1.26}}, "dielectric_response": {"method": "Perturbation theory in r²SCAN+rVV10 by our DFT code, on a shifted 2×2×2 mesh, with the ions' part from the harmonic modes at Γ. One soft mode can dominate that part in a cell.", "known_error": "These weren't themselves checked against measurements. In 356 oxide cells both constants were a median 2% above those of a method in VASP, whose static constant erred by about 25% against measured oxides. That one was 1.6 to 1.8 times too high for five of nine films with much La or Zr, and only 0.4 to 0.6 of the four highest measured constants, those of Nb₂O₅, SrTa₂O₆, LaLuO₃ and a bismuth borate.", "electronic_dielectric_constant": 2.6, "static_dielectric_constant": 7.06, "mean_born_charges_e": {"Al": 2.82, "B": 2.2, "O": -1.7}}, "run_times": ["r²SCAN+rVV10 relaxation, perturbation theory with a field and Allen–Feldman sums in our DFT code (100 atoms): 313 s on 16 vCPUs (AMD EPYC)."]}